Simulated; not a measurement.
{"formula": "Y8BTe4S3", "space_group": "R-3m", "property": "optical response and colour of a metal", "method": {"name": "r²SCAN+rVV10", "program": "dft", "known_error": "In our tests on 21 metals, its reflectance near 633 nm missed the measured one by 4 percentage points in the median, but by 19 to 28 in copper, TiN and AuAl₂, and in an earlier test by 38 in VN."}, "notes": ["The spectrum is that of independent particles, without local fields or spin–orbit coupling. The free electrons' damping isn't calculated, but taken as 0.1 eV. The transitions between bands are smeared by 0.1 eV, and their lifetimes, which would smooth peaks and dips, are left out.", "A reflectance is a flat surface's at normal incidence, and the colour is that of its mirror reflection in daylight. They and ε are means over polarisations. The film is free-standing and has that mean ε, and the sunlight is AM1.5G. The sphere is far smaller than the wavelength, and a value for a range is a mean over photon energy.", "The lowest plasmon is taken as the first energy at which ε₁ rises through zero with an ε₂ under 2, or under 5 if that zero is sharp. The strongest peak of energy loss can lie far higher. Over 8 eV ε₁ often grazes zero, so the plasmon can be many eV wide, and another zero could have counted. Its energy hasn't been tested against measurement."], "structure": {"cell": {"a": 8.089, "c": 20.881}, "sites": [["Y", "6c", 0, 0, 0.2641], ["Y", "18h", 0.1563, 0.8437, 0.0678], ["B", "3a", 0, 0, 0], ["Te", "3b", 0, 0, 0.5], ["Te", "9d", 0.5, 0, 0.5], ["S", "9e", 0.5, 0, 0]], "relaxed_in": "r²SCAN+rVV10", "starting_structure": "a calculated one from the Alexandria database"}, "values": {"unscreened_plasma_energy_of_free_electrons_eV": 2.45, "least_unscreened_plasma_energy_over_polarisations_eV": 1.58, "polarisation_of_plasmon_and_onset": "across c", "lowest_plasmon_eV": 16.64, "interband_onset_eV": null, "reflectance_percent": {"450 nm": 27, "550 nm": 27, "633 nm": 40, "650 nm": 43}, "permittivity_at_633_nm": {"ε1": 1.1, "ε2": 9.6}, "interband_ε2": {"0.5 eV": 25, "0.75 eV": 17, "1 eV": 14, "1.25 eV": 7.1, "1.5 eV": 8.3, "2 eV": 8.9, "3 eV": 5.1, "5 eV": 8.4}, "colour_CIELAB": {"L*": 61, "a*": 9, "b*": 5, "C*": 10}, "sunlight_absorbed_by_an_opaque_piece_percent": 58, "daylight_through_a_10_nm_film_percent": 52, "width_of_hyperbolic_range_eV": 0.0, "absorption_of_a_small_sphere_in_water_um2_per_um3": {"400 to 700 nm": 20, "700 to 1350 nm": 10}, "mean_interband_ε2_from_800_to_2500_nm": 13}, "ground_state": {"method": "r²SCAN+rVV10", "program": "dft", "energy_above_hull_meV_per_atom": 11, "magnetic_order": "none"}, "notes_on_the_results": {"notes": ["The free electrons' plasma energy is 2.45 eV (2.8 across c and 1.6 along c). The plasmon is given for light polarised across c, where the crystal conducts best. That polarisation's ε₁ first rises through zero at 2.03 eV, but with an ε₂ of 4.5 that is too damped to count as a plasmon. With such a loss a zero counts only if its width is under a fifth of its energy, and this one's width is 0.70 eV. The lowest zero that is sharp, or has little loss, is the plasmon at 16.64 eV.", "Up to 8 eV, the mean ε₂ of the transitions between bands has local peaks of 12 at 1.8 eV and 8.6 at 5.2 eV. For light polarised across c, the ε₂ of the transitions between bands is already over 1 at 0.3 eV, the lowest energy that is looked at, so no onset is given. A clear window, in which it stays under 1 just above the plasmon, is looked for only where the plasmon lies under 5 eV.", "At 633 nm, by axis, ε is −0.89 + 5.1i across c and 5.2 + 19i along c. Depending on the polarisation, it reflects 36% across c and 49% along c, a contrast of 13 points.", "Between 0.5 and 5 eV, a small sphere of it in water absorbs with its most prominent peak at 1.96 eV, where its cross-section for each volume is 25 μm² per μm³ and ε is −0.88 + 5.0i for the polarisation that absorbs most. By 5 eV that cross-section has risen further, to 37. The sphere's plasmon needs ε₁ near −3.5 and a small ε₂.", "From 0.61 eV to 2.02 eV, ε₁ is negative for one polarisation and positive for another, and that is the widest of several such stretches. But to count as hyperbolic it has to be larger in size than ε₂ in both, and no such range is 0.05 eV wide. Within that stretch it comes nearest at 1.16 eV, where ε is −11 + 11i across c and 13 + 3.8i along c."]}, "run_times": {"this_property": ["r²SCAN+rVV10 single point with independent-particle optics (16 atoms, 196 k-points, 237 bands, k·p interpolation between the k-points): 78 s on 16 vCPUs (AMD EPYC)."]}}